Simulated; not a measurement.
{"formula": "La3NiPt2Zn3", "space_group": "P-62m", "property": "Bader charges", "method": {"name": "r²SCAN, with Bader's analysis of the density", "program": "our DFT code", "known_error": "In our tests on over 100 crystals, our DFT code's and VASP's mean charges of an element differed by 0.01 e in the median, and by about 0.3 e at most, in perchlorates, where our DFT code's match a calculation with all the electrons."}, "notes": ["A Bader charge is not an oxidation state: in a salt it's usually smaller, and in an alloy it also counts how the atoms share the space.", "Our own script averages the atoms' charges, and gives any maximum of the density on a bond between two like atoms of a non-metal or metalloid to those atoms.", "Electrons between the atoms, as in an electride, count as an atom's unless the density has a maximum there.", "The values leave out spin–orbit coupling."], "values": {"mean_charges_e": {"La": 1.46, "Ni": -0.78, "Pt": -1.55, "Zn": -0.17}, "mean_basin_volumes_Å3": {"La": 21.4, "Ni": 17.8, "Pt": 27.3, "Zn": 18.1}}, "structure": {"cell": {"a": 7.411, "c": 4.011}, "sites": [["La", "3f", 0.4094, 0, 0], ["Ni", "1a", 0, 0, 0], ["Pt", "2d", "1/3", "2/3", 0.5], ["Zn", "3g", 0.7829, 0, 0.5]], "relaxed_in": "r²SCAN", "starting_structure": "a calculated one from the Open Quantum Materials Database"}, "ground_state": {"method": "r²SCAN", "program": "our DFT code", "energy_above_hull_meV_per_atom": 16, "magnetic_order": "none"}, "run_times": {"this_property": ["Our DFT code, r²SCAN single point with Bader charges (9 atoms, 588 k-points): 39 s on 4 vCPUs (AMD EPYC)."]}}